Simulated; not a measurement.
{"fragment": "SiH3SiH", "formula": "Si2H4", "face": "hexagonal MoSi₂(10-11)", "about": "Part of a network of reactions for the thermal atomic layer deposition of MoSi2 on itself. The slab was cut from the crystal at rev-vdW-DF2's lattice (a = 4.612, c = 6.600 Å), and is 6.8 Å thick, with its lowest 45% of atoms held and Si outermost. In rev-vdW-DF2 it had the lowest surface energy, by only 0.7%, of 24 endings of 6 low-index faces that aren't polar, each in its smallest cell, at chemical potentials midway between those of the film's equilibria with its two neighbouring solids. In rev-vdW-DF2's tests of this slab with Cl, CO and an adatom, a finer k-mesh than the energies' moved an energy of adsorption by up to 0.02 eV (1.5%), a wider cell (where the site was the same) by 0.02 eV (1.3%), and more held layers by 0.03 eV (2.0%), where the percentages are of those energies' mean size. The solid MoSi2 of a cycle's reactions is the usual form, against which this one's static energy is +0.028 eV an atom in rev-vdW-DF2. The film is taken to be this form of the crystal, though it may grow in another, or be amorphous.", "method": "Plane-wave PAW DFT. rev-vdW-DF2 made the structures and vibrations, from starts that learned potentials proposed, and r²SCAN+rVV10, optB88-vdW and RPBE are single points on those structures. optB88-vdW is close kin to rev-vdW-DF2, so their agreement shows little, and RPBE has no dispersion, so it binds large fragments too weakly. A star marks what is adsorbed. Each fragment is alone in its cell on a clean face, where a film that grows is crowded and rough. Energies are electronic, with no zero-point energy unless they say so. The slab is Mo18Si42, with its lowest 27 atoms held, in a cell of 1.07 nm² by 22.5 Å, with a dipole correction. Its k-mesh is 2×2 shifted for structures and 3×3 for energies, which are extrapolated from a Gaussian smearing of 0.2 eV. Each energy had a search for lower electronic states. rev-vdW-DF2's also tested for a magnet, and the other methods have spin only where it found one. Free molecules and solids were relaxed in rev-vdW-DF2 too, in cells and meshes of their own, and each method has one cutoff for them and the slab. Atoms count as bonded within 1.22 times the sum of their covalent radii plus 0.1 Å, and hollows of different stacking aren't told apart. Wavenumbers are with the slab held still, so by the reduced mass the stretch of a bond to one of its atoms is too low, by up to about half where that atom is much the lighter.", "search": "The learned potential PET-MAD relaxed 40 starts, which were made by docking it at random sites. It then tried 16 changes to the lowest. Another learned potential relaxed 96 more starts. DFT relaxed 5 of the proposed structures.", "known_errors": ["Against 9 binding energies of H, O and small molecules on Ru, Rh and Ir, derived from measurements, the mean absolute error was 0.33 eV (29% of the mean size) in rev-vdW-DF2, 0.49 (43%) in r²SCAN+rVV10, 0.33 (29%) in optB88-vdW and 0.29 (25%) in RPBE. In rev-vdW-DF2, all of them were too strong. RPBE's error is mostly that of NH₃ and two alkanes, which it binds too weakly or not at all. In rev-vdW-DF2, 7 differences between them of over 0.2 eV (0.61 on average) were 25% off, and 100% had the right sign. So rev-vdW-DF2 missed our pass mark (0.2 eV and 25%, with differences under 50% off and 85% right in sign). Trends between faces are barely tested. No measured case had a halogen, a precursor or a large ligand, or was on Mo or a compound.", "A random 75 early fragments were searched again, about three times as hard and from another seed. In rev-vdW-DF2 that found a state over 0.1 eV lower (3% of a mean formation energy) in 6 of them, by at most 0.8 eV. The larger ones among them had had about 50 to 65 starts on PET-MAD, where later ones have 112."], "first_starts_that_became_something_else_on_PET-MAD": {"SiH2SiH* + H*": 5, "SiH3Si* + H*": 1, "SiH2* + SiH* + H*": 1}, "formation_energy_eV": {"reaction": "2 SiH4(g) → SiH3SiH* + 2 H2(g)", "rev-vdW-DF2": -1.24, "r²SCAN+rVV10": -1.49, "optB88-vdW": -0.91, "RPBE": -0.31, "range": "1.18 eV, 119% of their mean size (0.58 eV without RPBE)", "signs": "agree"}, "in_rev-vdW-DF2": {"bonded": "Si to 1 Mo and 2 Si; Si to 2 Mo and 1 Si; H to 1 Mo (×2)", "bonds_to_the_slab_Å": {"Si1–Si(s)": [2.29, 2.37], "Si1–Mo(s)": [2.75], "Si3–Mo(s)": [2.49, 2.75], "Si3–Si(s)": [2.87], "H4–Mo(s)": [1.81], "H6–Mo(s)": [1.79]}, "own_bonds_Å": {"Si1–H2": 1.49, "Si1–Si3": 2.38, "Si3–H4": 1.8, "Si3–H5": 1.5, "Si3–H6": 1.75}, "bader_charge_e": -0.26, "bader_charges_e": {"Si1": 0.61, "H2": -0.6, "Si3": 1.23, "H4": -0.4, "H5": -0.62, "H6": -0.48}, "work_function_eV": {"clean": 5.07, "with_it": 4.63}, "d_band_centre_of_the_bonded_atoms_when_clean_eV": -0.16, "largest_move_of_a_slab_atom_Å": 1.26, "wavenumbers_cm-1": "140 169 263 287 316 380 456 516 567 578 639 651 748 968 1557 1577 2086 2139", "poses_and_their_eV_above_it_on_the_structures_mesh": [["Si to 1 Mo and 2 Si; Si to 2 Mo and 1 Si; H to 1 Mo (×2)", 0.0], ["Si to 1 Mo and 1 Si", 0.29], ["Si to 1 Mo and 2 Si", 0.39]], "structure_Å": "Si1 0.00 0.00 1.10; H2 -0.24 -0.65 2.42; Si3 1.92 1.33 0.63; H4 1.21 2.98 0.56; H5 2.72 1.50 1.90; H6 3.07 0.06 0.24; Mo(s) -1.43 -0.49 -1.20; Si(s) 0.98 -1.26 -0.66; Si(s) -1.55 1.51 0.34; Mo(s) 3.13 0.19 -1.55; Mo(s) 1.78 3.05 -1.16; Si(s) 4.26 2.48 -0.57"}, "doubts": ["Some of these results are doubtful; see the notes after them."], "notes_on_the_results": {"doubts": ["It moves an atom of the slab by 1.26 Å, so it doesn't simply lie on the face as that was cut.", "In DFT 2 of its 5 starts didn't stay whole, and the lowest of those became SiH2SiH* + H*, so this minimum may be a high and short-lived one, whose energy is no guide to how strongly the face binds it."]}, "run_times": ["a search for a fragment's poses with the learned potential PET-MAD (66 atoms): 190 s on 16 vCPUs (Intel Xeon).", "relaxations with a learned potential, and not DFT (66 atoms): 13 s on one shared H100.", "rev-vdW-DF2 relaxation of a slab, 6 runs (60 to 66 atoms): 35 to 261 s each on 16 vCPUs (Intel Xeon).", "rev-vdW-DF2 single point on a slab, with a search for lower electronic states, 3 runs (60 to 66 atoms): 17 to 202 s each on 16 vCPUs (AMD EPYC).", "r²SCAN+rVV10 single point on a slab, with a search for lower electronic states, 2 runs (60 to 66 atoms): 61 to 210 s each on 16 vCPUs (AMD EPYC, Intel Xeon).", "optB88-vdW single point on a slab, with a search for lower electronic states, 2 runs (60 to 66 atoms): 35 to 101 s each on 16 vCPUs (Intel Xeon).", "RPBE single point on a slab, with a search for lower electronic states, 2 runs (60 to 66 atoms): 15 to 34 s each on 16 vCPUs (AMD EPYC, Intel Xeon).", "rev-vdW-DF2 force constants of an adsorbate by finite differences in the DFT code (66 atoms): 333 s on 16 vCPUs (Intel Xeon)."]}